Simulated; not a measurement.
{"formula": "MgRhPt6", "space_group": "P4/mmm", "property": "plasma frequency and Fermi velocity", "method": {"name": "r²SCAN", "program": "The DFT code and BoltzTraP2 26.3.1", "known_error": "In our tests on 28 metals, its plasma frequencies missed the measured ones by 13% in the median and were mostly too high, most of all in the magnets Fe and FeSn, at 1.7 and 2.6 times the measured."}, "notes": ["BoltzTraP2 interpolated the bands from 14880 irreducible k-points. The sums over the Fermi surface are at 300 K, without spin–orbit coupling. The plasma frequency is Drude's, unscreened. All electrons are taken to have one mean free path λ, which isn't calculated. Correlations that make electrons heavier are left out.", "These are the figures of the magnetic order that is given, and can change much with that order.", "The remaining notes are on the crystal's structure and ground state.", "The magnetic orders were compared without spin–orbit coupling, which is strong on Rh, and can change which is lowest.", "r²SCAN can give a metal moments that are too large, or that the real one lacks, and can choose the wrong order."], "values": {"plasma_frequency_eV": 5.55, "rms_fermi_velocity_1e5_m_per_s": 3.92, "resistivity_times_mean_free_path_1e-16_ohm_m2": 7.42, "lowest_plasma_frequency_eV": 5.45, "highest_plasma_frequency_eV": 5.6, "resistivity_times_mean_free_path_along_best_axis_1e-16_ohm_m2": 7.1, "resistivity_times_mean_free_path_along_worst_axis_1e-16_ohm_m2": 7.59, "spin_polarisation_of_current_percent": 12}, "structure": {"cell": {"a": 5.533, "c": 3.948}, "sites": [["Mg", "1a", 0, 0, 0], ["Rh", "1c", 0.5, 0.5, 0], ["Pt", "2f", 0, 0.5, 0], ["Pt", "4k", 0.2515, 0.2515, 0.5]], "relaxed_in": "r²SCAN", "starting_structure": "a calculated one from the Alexandria database"}, "ground_state": {"method": "r²SCAN", "program": "dft", "energy_above_hull_meV_per_atom": 32, "magnetic_order": "ferromagnetic"}, "notes_on_the_results": {"notes": ["The plasma frequency is 5.60 eV in the ab plane and 5.45 along c, with a root mean square of 5.55.", "The resistivity times λ is 7.59 × 10⁻¹⁶ Ω m² in the ab plane and 7.10 along c, with a harmonic mean of 7.42.", "The mean plasma frequency is 4.16 eV for the majority spin and 3.67 eV for the minority spin, which add in squares. In these sums the two spins have 0.48 and 0.68 states per eV and atom, with root-mean-square velocities of 4.57 and 3.39 × 10⁵ m/s. With one relaxation time, the current's spin polarisation is 12%, in favour of the majority spin."]}, "run_times": {"this_property": ["r²SCAN single point with band energies, 60 runs (8 atoms, 784 k-points, spin-polarised): from 15 s (bands at 70 k-points) to 38 s (bands at 514 k-points) on 16 vCPUs, summing to 23 min.", "BoltzTraP2, band interpolation and Boltzmann transport, 5 runs (8 atoms): from 18 s (20 bands, 70 irreducible k-points) to 99 s (21 bands, 2,704 irreducible k-points) on 4 vCPUs (AMD EPYC), summing to 3.2 min.", "BoltzTraP2, band interpolation and Boltzmann transport, 2 runs (8 atoms, 21 bands): 5.0 min (7,191 irreducible k-points) and 21 min (14,880 irreducible k-points) on 32 vCPUs.", "Together these used 20 vCPU-hours."]}}